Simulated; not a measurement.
{"formula": "Ba2SrF8", "space_group": "C2/m", "property": "band gap and magnetic moments under pressure", "method": {"name": "r²SCAN, from cells of slightly less and more volume with the shape and atoms relaxed, at 0 K", "program": "dft", "known_error": "In our tests of r²SCAN on nine mostly stiff crystals without moments, the gap's dE/d ln V was on average 1.0 eV from the measured one and its dE/dP 7 meV per GPa, though a soft crystal's error per GPa can be many times that, and those tests say nothing of a magnet's slopes."}, "notes": ["The remaining notes are on the crystal's structure and ground state.", "Where the moments lie on non-metals, the gap in r²SCAN can be far narrower than a hybrid functional's.", "r²SCAN can choose the wrong magnetic order, or give one to a crystal that really has none."], "caution": "The crystal's structure or ground state is in some doubt; see the notes after the results.", "structure": {"cell": {"a": 13.458, "b": 4.459, "c": 6.222, "beta": 112.68}, "sites": [["Ba", "4i", 0.3196, 0, 0.3222], ["Sr", "2a", 0, 0, 0], ["F", "4i", 0.1468, 0, 0.4189], ["F", "4i", 0.159, 0, 0.9004], ["F", "4i", 0.3553, 0, 0.8248], ["F", "4i", 0.4874, 0, 0.7543]], "relaxed_in": "r²SCAN", "starting_structure": "a calculated one from the Alexandria database"}, "values": {"gap_slope_with_pressure_meV_per_GPa": -27.6, "gap_slope_with_log_volume_eV": 1.53, "least_direct_gap_slope_with_log_volume_eV": 1.52, "log_moment_slope_with_log_volume": 0.03, "hydrostatic_bulk_modulus_GPa": 55.6}, "ground_state": {"method": "r²SCAN", "program": "dft", "energy_above_hull_meV_per_atom": 33, "band_gap_eV": 1.2, "magnetic_order": "antiferromagnetic", "kind_of_order_is_decided_in_this_method": false}, "notes_on_the_results": {"notes": ["With 2% less and more volume (steps of 0.02 in ln V), and the shape and atoms relaxed, in the same magnetic order, the pressure changes by +1.18 and −1.05 GPa, which is a bulk modulus of 55.6 GPa. Each 1% of volume changes a by 0.55%, b by 0.16% and c by 0.37%, and the angles too.", "The r²SCAN gap changes by −28 meV when squeezed and by +33 meV when stretched, so dE/d ln V is 1.53 eV and dE/dP is −27.6 meV per GPa.", "The gap stays direct, so the least direct gap has nearly the same slope.", "The integral of the spin density's size, which is 0.20 μB per atom, changes by −0.06% when squeezed and by +0.07% when stretched, so d ln m/d ln V is 0.03.", "The remaining notes are on the crystal's structure and ground state.", "The crystal's relaxation began in space group Immm with 11 atoms in the primitive cell, and didn't keep that symmetry.", "The magnetic order is undecided, since the lowest states are too close to rank with confidence.", "The gap depends on the order: in r²SCAN and on the same k-points, another state, with a net moment of 2.0 μB per formula unit, has a gap that is 0.07 eV narrower."]}, "run_times": {"this_property": ["r²SCAN relaxation in a fixed cell, 9 runs (22 atoms, 135 k-points, spin-polarised): from 17 s (1 step) to 37 s (6 steps) on 16 vCPUs (AMD EPYC), summing to 4.5 min.", "r²SCAN single point with band energies, 3 runs (22 atoms, 135 k-points, bands at 40 k-points, spin-polarised): 21 to 29 s each on 16 vCPUs (AMD EPYC), summing to 76 s.", "Together these used 92 vCPU-minutes."]}}